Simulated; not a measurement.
{"formula": "C16H20CuN4O6", "space_group": "P-1", "property": "surface energy and band edges", "of": {"face": "(0 1 -1)", "terminations": ["CHN (out of CH2N), with HO at 0.21 Å, H at 0.37 Å, CH at 0.75 Å, CH at 0.93 Å, C at 1.26 Å, C at 1.42 Å, H at 1.56 Å, CH at 1.69 Å, O at 1.78 Å, O at 1.90 Å, CH at 1.99 Å, H at 2.12 Å, C at 2.26 Å, C at 2.42 Å, CH at 2.74 Å, CH at 2.92 Å, H at 3.31 Å, HO at 3.47 Å, CH2N at 3.70 Å and O at 4.46 Å beneath it as cut", "H (out of CH2N), with O at 0.69 Å beneath it as cut"]}, "method": {"name": "r²SCAN+rVV10 on a slab", "program": "dft"}, "notes": ["The cut shares one plane's atoms unevenly between the two sides, and a face that ends in a whole plane can have very different values.", "The cut breaks 3.0 N–C (1.32 to 1.38 Å), 1.5 Cu–O (1.94 Å) and 1.5 H–O (0.99 Å) bonds per nm², for the two new faces together.", "The slab's two sides differ, so its energy and stress are their means, and any pair of numbers is in the order of the terminations.", "The slab is bare and stoichiometric. A learned potential (PET-OMat) chose its cut and starting positions, from which r²SCAN+rVV10 relaxed it, with its middle held.", "The remaining notes are on the crystal's structure and ground state.", "r²SCAN binds monovalent Cu in oxides too weakly against divalent Cu and the metal, by about 0.1 eV for each Cu atom in our test against measurement. So it makes Cu₂O unstable against CuO and Cu, though the real one is stable.", "Without a U, the gap in r²SCAN+rVV10 of a compound with moments on an open d shell can be several times too narrow.", "r²SCAN+rVV10 can choose the wrong magnetic order, or give one to a crystal that really has none."], "caution": "The crystal's structure or ground state is in some doubt; see the notes after the results.", "structure": {"cell": {"a": 4.156, "b": 9.444, "c": 11.215, "alpha": 75.07, "beta": 85.74, "gamma": 79.32}, "sites": [["N", "2i", 0.2695, 0.9249, 0.87], ["N", "2i", 0.4025, 0.087, 0.2915], ["H", "2i", 0.0898, 0.4841, 0.1289], ["H", "2i", 0.1431, 0.2522, 0.4478], ["H", "2i", 0.1964, 0.8251, 0.3697], ["H", "2i", 0.1379, 0.71, 0.899], ["H", "2i", 0.2014, 0.4896, 0.753], ["H", "2i", 0.2431, 0.5739, 0.3382], ["H", "2i", 0.2596, 0.5168, 0.4816], ["H", "2i", 0.3234, 0.4338, 0.9102], ["H", "2i", 0.4547, 0.3062, 0.304], ["H", "2i", 0.4814, 0.8947, 0.2163], ["Cu", "1a", 0, 0, 0], ["C", "2i", 0.0356, 0.2914, 0.8598], ["C", "2i", 0.0821, 0.1415, 0.4697], ["C", "2i", 0.114, 0.902, 0.4267], ["C", "2i", 0.1278, 0.4418, 0.8481], ["C", "2i", 0.1968, 0.0435, 0.3961], ["C", "2i", 0.2816, 0.7887, 0.8454], ["C", "2i", 0.4635, 0.9972, 0.787], ["C", "2i", 0.4829, 0.7796, 0.7453], ["O", "2i", 0.1598, 0.1876, 0.9499], ["O", "2i", 0.1571, 0.7237, 0.2146], ["O", "2i", 0.294, 0.4836, 0.4064]], "relaxed_in": "r²SCAN+rVV10", "starting_structure": "a measured one from the Crystallography Open Database", "slab": {"atoms": 141, "thickness_A": 18.6, "surface_cell": {"a": 4.16, "b": 16.29, "gamma": 84.5}}}, "values": {"mean_surface_energy_J_per_m2": null, "ionisation_energy_eV": null, "electron_affinity_eV": null}, "ground_state": {"method": "r²SCAN+rVV10", "program": "dft", "energy_above_hull_meV_per_atom": 182, "magnetic_order": "ferromagnetic", "kind_of_order_is_decided_in_this_method": false}, "notes_on_the_results": {"notes": ["The slab, or the cell that it's set against, may not have kept the crystal's state of spins and orbitals, since the slab has under a quarter of that cell's gap. More than 3.5 Å below the face, neighbouring atoms move 3.2 Å against each other as the slab relaxes, so it may no longer be a piece of this crystal. So its figures are unreliable, and none is given as a value.", "The remaining notes are on the crystal's structure and ground state.", "Its volume ends 7% smaller and its cell's a ends 12% shorter than in the measured structure from which it began. The calculation leaves out thermal and zero-point expansion.", "The magnetic order is undecided, since the lowest states are too close to rank with confidence."], "on_the_method": {"known_error": "None applies, since it gives no value."}}, "run_times": {"this_property": ["The learned potential PET-OMat, first guess at the structure, which DFT may not use (47 atoms): 29 s on 4 vCPUs (AMD EPYC).", "The learned potential PET-OMat, screening and relaxations of candidate slabs, 6 runs: from 8 s (at most 96 atoms) to 15 min (at most 200 atoms, 11 faces) on 16 vCPUs, summing to 45 min.", "r²SCAN+rVV10 single point, 9 runs (spin-polarised): from 13 s (47 atoms, 30 k-points) to 31 min (188 atoms, 52 k-points, cell with vacuum) on 16 vCPUs (AMD EPYC), summing to 78 min.", "r²SCAN+rVV10 single point (282 atoms, 39 k-points, spin-polarised, cell with vacuum): 57 min on 32 vCPUs (Intel Xeon).", "r²SCAN+rVV10 relaxation in a fixed cell, 4 runs (spin-polarised, cell with vacuum): from 5.5 min (141 atoms, 4 k-points, 31 steps) to 20 min (188 atoms, 18 k-points, 20 steps) on 16 vCPUs (AMD EPYC), summing to 46 min.", "r²SCAN+rVV10 single point with band energies (47 atoms, 20 k-points, bands at 1 k-point, spin-polarised): 10 s on 16 vCPUs (AMD EPYC).", "HSE06 single point with band energies (47 atoms, 20 k-points, bands at 3 k-points, spin-polarised): 45 s on 16 vCPUs (AMD EPYC).", "Together these used 75 vCPU-hours.", "These runs were for 2 cuts of its faces together."]}}